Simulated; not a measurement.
{"formula": "CoAlIrO6", "space_group": "P-31c", "property": "electric field gradients and quadrupole couplings", "method": {"name": "r²SCAN+U (U = 2.3 eV on Co)", "program": "dft", "known_error": "These runs use the DFT code's usual PAW data, as the ground state did."}, "notes": ["The gradients are for atoms at rest. Vzz is the tensor's principal value of largest size. A coupling is the size of eQVzz/h, for the isotope's tabulated quadrupole moment Q (Stone, IAEA, INDC(NDS)-0833, 2021).", "Spin–orbit coupling is left out, which can move the gradients at and beside Ir. In our tests it moved some heavy elements' by next to nothing, and Bi's in Bi₂Se₃ by over half.", "The gradient at Ir depends on how its open d shell is filled, which spin–orbit coupling, left out here, can change. In our tests on four salts of Fe with nearly degenerate d orbitals, the splittings were mostly 1.6 to 3 times too large.", "The remaining notes are on the crystal's structure and ground state.", "A non-collinear magnetic order, of which none was calculated, may be lower.", "The magnetic orders were compared without spin–orbit coupling, which is strong on Ir, and can change which is lowest.", "r²SCAN+U can choose the wrong magnetic order, or give one to a crystal that really has none."], "caution": "Some of these results are doubtful; see the notes after them.", "structure": {"cell": {"a": 4.917, "c": 8.583}, "sites": [["Co", "2b", 0, 0, 0], ["Al", "2c", "1/3", "2/3", 0.25], ["Ir", "2d", "2/3", "1/3", 0.25], ["O", "12i", 0.0042, 0.3519, 0.1318]], "relaxed_in": "r²SCAN+U (U = 2.3 eV on Co)", "starting_structure": "a calculated one from the Alexandria database"}, "values": {"sites": {"Co": {"Vzz_1e21_V_per_m2": 8.16, "asymmetry": 0.53, "isotope": "59Co", "quadrupole_coupling_size_MHz": 82.8, "highest_NQR_line_MHz": 17.2}, "Al": {"Vzz_1e21_V_per_m2": -0.62, "asymmetry": 0.68, "isotope": "27Al", "quadrupole_coupling_size_MHz": 2.19, "highest_NQR_line_MHz": 0.612}, "Ir": {"Vzz_1e21_V_per_m2": 9.65, "asymmetry": 1.0, "isotope": "191Ir", "quadrupole_coupling_size_MHz": 190, "highest_NQR_line_MHz": 110}, "O": {"Vzz_1e21_V_per_m2": 6.18, "asymmetry": 0.18, "isotope": "17O", "quadrupole_coupling_size_MHz": 3.82, "highest_NQR_line_MHz": 1.14}}}, "ground_state": {"method": "r²SCAN+U", "program": "dft", "energy_above_hull_meV_per_atom": 122, "magnetic_order": "antiferromagnetic"}, "notes_on_the_results": {"notes": ["By Löwdin's projections in the DFT code, Ir's d orbitals hold 6.56 electrons, and dxy + dx²−y² − (dxz + dyz)/2 − dz² is 0.00, with z along the axis of Vzz. These counts move charge from anions to cations, so they compare only between sites with like neighbours, and to about 0.03 electron. A positive imbalance makes Vzz more positive, but uneven p orbitals, which aren't counted, often outweigh it.", "The gradient at Ir is less sure than the known error says.", "At Co, Al and O, a coarser mesh of k-points may change the gradient by up to a quarter, or by 0.04 × 10²¹ V/m² where it is small.", "The gradients are those of the magnetic state, whose order, uneven filling of the orbitals or slight distortion can give a site a gradient or an asymmetry that the structure's symmetry forbids. Where it makes a site's atoms differ, the largest is given. Vzz runs from +5.22 to +6.18 at O. An NQR line leaves out the hyperfine field of that order, which would split it.", "Where the asymmetry is near 1, Vzz's sign and axis say little.", "The remaining notes are on the crystal's structure and ground state.", "In its magnetic order, a distortion strains the crystal by up to 0.5% and shifts atoms by up to 0.01 Å, which is averaged out in the structure that is given.", "The electrons with a U may settle in several states, and this is the lowest that a search found in this cell.", "The crystal comes out as a metal with its U, which suits insulators: a U favours moments, and an order of charges or orbitals that would open a gap can be missed.", "We don't give the band gap with spin–orbit coupling, which is in doubt."]}, "run_times": {"this_property": ["r²SCAN+U single point with electric field gradients (36 atoms, 270 k-points, spin-polarised): 1.9 min on 16 vCPUs (Intel Xeon).", "r²SCAN+U single point with electric field gradients on a coarser k-mesh as a check (36 atoms, 160 k-points, spin-polarised): 60 s on 16 vCPUs (Intel Xeon).", "r²SCAN+U single point (36 atoms, 224 k-points, spin-polarised): 2.5 min on 16 vCPUs (AMD EPYC).", "Together these used 85 vCPU-minutes."]}}